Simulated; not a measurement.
{"formula": "Na3U2NpN6", "space_group": "C2/m", "property": "band gap", "method": {"name": "HSE06, without phonons or spin–orbit coupling", "program": "dft", "known_error": "We have no test on such magnets, and in our tests on four magnetic dioxides of actinides HSE06 missed the measured gap by 0.3 eV on average."}, "notes": ["HSE06 with spin–orbit coupling isn't set up here for magnets.", "Spin–orbit coupling, which is left out, splits a partly filled f shell, and may change this gap markedly.", "Coordinates of k are in the reciprocal axes of the conventional cell.", "The remaining notes are on the crystal's structure and ground state.", "A partly filled 5f shell has several states in r²SCAN, and a calculation can end in one that is up to 0.1 eV per atom above the lowest, with another gap and another ranking of the magnetic orders. In our tests, r²SCAN's volumes for metals with moments on uranium, plutonium or americium ran from 6% too small to 15% too large. In our tests against measurement, r²SCAN bound U₂N₃ too strongly, by 0.12 to 0.15 eV per atom, though it had UN's formation energy right.", "The ground state's moments on uranium and neptunium are the spins alone, without the orbital moments that spin–orbit coupling brings. The real moments on uranium and neptunium, and their order, may be quite different, and in many such metals they vanish.", "DFT can miss strong correlation in the 5f bands of uranium and neptunium, so the real states at the Fermi level may be quite different.", "r²SCAN can give a metal moments that are too large, or that the real one lacks, and can choose the wrong order."], "caution": "The crystal's structure or ground state is in some doubt; see the notes after the results.", "structure": {"cell": {"a": 15.24, "b": 3.49, "c": 6.901, "beta": 101.71}, "sites": [["Na", "2a", 0, 0, 0], ["Na", "4i", 0.3325, 0, 0.6646], ["U", "4i", 0.3332, 0, 0.1675], ["Np", "2c", 0, 0, 0.5], ["N", "4i", 0.156, 0, 0.6264], ["N", "4i", 0.1813, 0, 0.0448], ["N", "4i", 0.4827, 0, 0.2848]], "relaxed_in": "r²SCAN", "starting_structure": "a calculated one from the Alexandria database"}, "values": {"band_gap_eV": 1.41, "gap_type": "direct", "valence_top_at": "zone-boundary point k = (0.5, 0.5, −0.5)", "conduction_bottom_at": "zone-boundary point k = (0.5, 0.5, −0.5)", "least_direct_gap_eV": 1.41, "band_gap_with_spin_orbit_eV": null}, "ground_state": {"method": "r²SCAN", "program": "dft", "energy_above_hull_meV_per_atom": 12, "band_gap_eV": 0.0, "band_gap_with_spin_orbit_eV": 0.0, "magnetic_order": "ferromagnetic", "kind_of_order_is_decided_in_this_method": false}, "notes_on_the_results": {"notes": ["Both edges belong to the majority spin.", "The structure was relaxed as a metal's, since r²SCAN leaves it no gap.", "The remaining notes are on the crystal's structure and ground state.", "The magnetic order is undecided, since the lowest states are too close to rank with confidence."]}, "run_times": {"this_property": ["HSE06 single point with band energies, unfinished (12 atoms, 96 k-points, bands at 8 k-points, spin-polarised): 5.0 h on 16 vCPUs (AMD EPYC).", "PBEsol+U single point, 2 runs (12 atoms, 15 k-points, spin-polarised): 6 to 35 s each on 4 vCPUs (AMD EPYC).", "PBEsol+U search for the lowest filling of the orbitals (12 atoms, 15 k-points, spin-polarised, light settings): 92 s on 4 vCPUs (AMD EPYC).", "HSE06 single point with band energies (12 atoms, 96 k-points, bands at 8 k-points, spin-polarised): 2.9 h on 16 vCPUs (Intel Xeon).", "Together these used 127 vCPU-hours."]}}